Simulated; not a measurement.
{"formula": "ZrPt9In2", "space_group": "P4/mmm", "property": "relaxed structure and formation energy", "method": {"name": "r²SCAN", "program": "our DFT code", "known_error": "On alloys and other crystals with few anions or none in our tests, it missed measured formation enthalpies by 0.05 eV per atom and volumes by 1.5% on average. Its competing phases and elements may have used any of our builds. Put on one zero, their energies agreed within 0.13 meV per atom in nine of ten, but about one magnetic run in fifty ended in another state."}, "notes": ["A learned potential took the relaxation's first steps, and DFT finished it. No distortion of lower symmetry was looked for, except any that an order of spins or orbitals brings, so the crystal may be unstable against one.", "The values with spin–orbit coupling rest on a further run, with no atom moved. All the others leave it out. In our tests on six compounds, our DFT code and VASP differed by 0.01 eV per atom on average in the coupling's effect on the formation energy.", "The hull is built from a list of measured and predicted phases of these elements, in the same method. Most of those were relaxed by a learned potential and then loosely by DFT, which in a few left the potential's cell as it was.", "In our tests the cohesive energies of 22 transition metals missed by 0.4 eV per atom on average, and a compound carries its elements' errors in proportion.", "The states at the Fermi level are averaged over about 0.1 eV.", "A label such as Pt1 counts that element's sites, in the structure's order.", "The formation energy is relative to ω-Zr (lower in r²SCAN than its usual form), fcc Pt and tetragonal In.", "Our list of phases has no other structure of this formula, so none was compared."], "values": {"formation_energy_eV_per_atom": -0.692, "energy_above_hull_meV_per_atom": 0, "cohesive_energy_eV_per_atom": 5.83, "band_gap_eV": 0.0, "states_at_fermi_level_per_eV_per_atom": 0.57, "unenhanced_sommerfeld_coefficient_mJ_per_K2_per_mol_of_atoms": 1.34, "density_g_per_cm3": 17.74, "volume_Å3_per_atom": 16.2, "magnetic_order": "none", "formation_energy_with_spin_orbit_eV_per_atom": -0.658, "band_gap_with_spin_orbit_eV": 0.0, "states_at_fermi_level_with_spin_orbit_per_eV_per_atom": 0.53, "dimensions_of_bonding": 3, "is_polar": false, "nearest_neighbours_Å": {"Pt–In": 2.82, "Pt–Pt": 2.82, "Zr–Pt": 2.82}, "neighbours": {"Zr": "12 Pt (8 at 2.82 and 4 at 2.84 Å) [cuboctahedron]", "Pt1": "8 Pt at 2.82 Å and 4 Zr at 2.84 Å [cuboctahedron]", "Pt2": "4 In at 2.82 Å and 8 Pt at 2.84 Å [cuboctahedron]", "Pt3": "8 Pt (4 at 2.84 and 4 at 2.86 Å) and 4 In at 2.84 Å [cuboctahedron]", "Pt4": "2 Zr at 2.82 Å, 8 Pt (2 at 2.82, 4 at 2.84 and 2 at 2.86 Å) and 2 In at 2.88 Å [cuboctahedron]", "In": "12 Pt (4 at 2.82, 4 at 2.84 and 4 at 2.88 Å) [cuboctahedron]"}, "shortest_distances_of_other_pairs_Å": {"In–In": 3.96}, "lowest_mixture_of_other_formulas": [{"formula": "ZrPt12In3", "space_group": "P4/mmm", "share_of_atoms": 0.667, "formation_energy_eV_per_atom": -0.627, "structure_is_from": "Alexandria"}, {"formula": "ZrPt6In", "space_group": "P4/mmm", "share_of_atoms": 0.333, "formation_energy_eV_per_atom": -0.814, "structure_is_from": "Alexandria"}], "energy_above_that_mixture_meV_per_atom": -2}, "structure": {"cell": {"a": 4.023, "c": 12.012}, "sites": [["Zr", "1a", 0, 0, 0], ["Pt", "1c", 0.5, 0.5, 0], ["Pt", "2e", 0, 0.5, 0.5], ["Pt", "2h", 0.5, 0.5, 0.3329], ["Pt", "4i", 0, 0.5, 0.1642], ["In", "2g", 0, 0, 0.3352]], "relaxed_in": "r²SCAN", "before_relaxation": {"source": "a calculated one from the Alexandria database", "space_group": "P4/mmm", "cell": {"a": 4.052, "c": 12.127}, "sites": [["Zr", "1a", 0, 0, 0], ["Pt", "1c", 0.5, 0.5, 0], ["Pt", "2e", 0, 0.5, 0.5], ["Pt", "2h", 0.5, 0.5, 0.3326], ["Pt", "4i", 0, 0.5, 0.1638], ["In", "2g", 0, 0, 0.3346]]}}, "notes_on_the_results": {"notes": ["The relaxed crystal is itself among the listed phases, one from Alexandria.", "No lower state came from starting with parallel spins."]}, "run_times": {"relaxation_and_ground_state": ["The learned potential PET-MAD, first guess at the structure, which DFT may not use (12 atoms): 12 s on 4 vCPUs (AMD EPYC).", "Our DFT code, r²SCAN single point, 5 runs (12 atoms): from 13 s (144 k-points, light settings) to 24 s (432 k-points) on 4 vCPUs (AMD EPYC), summing to 90 s.", "Our DFT code, r²SCAN relaxation (12 atoms, 243 k-points, 5 steps): 8 s on 16 vCPUs (AMD EPYC).", "Our DFT code, r²SCAN single point with band energies (12 atoms, 256 k-points, bands at 115 k-points): 11 s on 16 vCPUs (AMD EPYC).", "Our DFT code, r²SCAN single point with density of states (12 atoms, 147 k-points, 1,176-point k-mesh for the density of states): 10 s on 16 vCPUs (AMD EPYC).", "Our DFT code, r²SCAN+SOC single point with density of states (12 atoms, 147 k-points, 1,176-point k-mesh for the density of states): 32 s on 16 vCPUs (AMD EPYC).", "Together these used 23 vCPU-minutes."]}}